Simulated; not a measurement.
{"formula": "MoC4O4F6", "space_group": "P-1", "property": "band gap and magnetic moments under pressure", "method": {"name": "r²SCAN+U+rVV10 (U = 2.7 eV on Mo), from cells of slightly less and more volume with the shape and atoms relaxed, at 0 K", "program": "dft", "known_error": "In our tests of r²SCAN on nine mostly stiff crystals without moments, the gap's dE/d ln V was on average 1.0 eV from the measured one and its dE/dP 7 meV per GPa, though a soft crystal's error per GPa can be many times that, and those tests say nothing of a magnet's slopes."}, "notes": ["Its molecules, chains or layers are only weakly bound to one another, so the modulus, and any slope per GPa, is rough.", "The remaining notes are on the crystal's structure and ground state.", "r²SCAN+U+rVV10 can choose the wrong magnetic order, or give one to a crystal that really has none."], "caution": "The crystal's structure or ground state is in some doubt; see the notes after the results.", "values": {"gap_slope_with_pressure_meV_per_GPa": -117, "gap_slope_with_log_volume_eV": 1.61, "least_direct_gap_slope_with_log_volume_eV": 1.56, "log_moment_slope_with_log_volume": 0.16, "hydrostatic_bulk_modulus_GPa": 13.8}, "structure": {"cell": {"a": 5.689, "b": 7.86, "c": 8.693, "alpha": 85.79, "beta": 83.55, "gamma": 79.98}, "sites": [["Mo", "2i", 0.1737, 0.076, 0.4498], ["C", "2i", 0.0344, 0.8498, 0.2287], ["C", "2i", 0.0403, 0.7701, 0.071], ["C", "2i", 0.3031, 0.7342, 0.6278], ["C", "2i", 0.4825, 0.5956, 0.7084], ["O", "2i", 0.0872, 0.7201, 0.6426], ["O", "2i", 0.1266, 0.1886, 0.6702], ["O", "2i", 0.1892, 0.9422, 0.2417], ["O", "2i", 0.398, 0.8554, 0.5557], ["F", "2i", 0.1379, 0.6024, 0.0817], ["F", "2i", 0.1734, 0.8482, 0.9593], ["F", "2i", 0.1794, 0.2171, 0.9717], ["F", "2i", 0.3416, 0.4764, 0.3964], ["F", "2i", 0.3804, 0.4713, 0.7838], ["F", "2i", 0.413, 0.3259, 0.1925]], "relaxed_in": "r²SCAN+U+rVV10 (U = 2.7 eV on Mo)", "starting_structure": "a measured one from the Crystallography Open Database"}, "ground_state": {"method": "r²SCAN+U+rVV10", "program": "dft", "energy_above_hull_meV_per_atom": 277, "band_gap_eV": 3.54, "magnetic_order": "antiferromagnetic"}, "notes_on_the_results": {"notes": ["With 2% less and more volume (steps of 0.02 in ln V), and the shape and atoms relaxed, in the same magnetic order, the pressure changes by +0.30 and −0.25 GPa, which is a bulk modulus of 13.8 GPa. Each 1% of volume changes a by 0.21%, b by 0.45% and c by 0.29%, and the angles too.", "The r²SCAN+U+rVV10 gap changes by −32 meV when squeezed and by +32 meV when stretched, so dE/d ln V is 1.61 eV and dE/dP is −116.7 meV per GPa.", "The least direct gap changes by −31 meV when squeezed and by +31 meV when stretched, so its dE/d ln V is 1.56 eV and its dE/dP is −113.3 meV per GPa.", "The integral of the spin density's size, which is 0.22 μB per atom, changes by −0.32% when squeezed and by +0.30% when stretched, so d ln m/d ln V is 0.16.", "The remaining notes are on the crystal's structure and ground state.", "Its volume ends 6% smaller than in the measured structure from which it began. The calculation leaves out thermal and zero-point expansion.", "The gap in r²SCAN+U+rVV10 may be too narrow, but a U on Mo or W can also open a gap in a crystal that is really a metal.", "A U works against bonds between atoms of Mo or W, and favours moments in their place: in our tests with r²SCAN, it removed the pairs of MoO₂'s measured structure, and took the real La₂Mo₂O₇ from 9 to 67 meV per atom above the hull. This crystal has such bonds, so its energy above the hull is probably too high. Here such atoms have moments and lie near enough to bond, so those moments, the structure and any gap may be false."]}, "run_times": {"this_property": ["r²SCAN+U+rVV10 relaxation in a fixed cell, 11 runs (60 atoms, 60 k-points, spin-polarised): from 69 s (1 step) to 3.5 min (6 steps) on 16 vCPUs (AMD EPYC), summing to 28 min.", "r²SCAN+U+rVV10 single point with band energies, 3 runs (60 atoms, 60 k-points, bands at 66 k-points, spin-polarised): 1.8 to 2.0 min each on 16 vCPUs (AMD EPYC), summing to 5.5 min.", "Together these used 8.8 vCPU-hours."]}}